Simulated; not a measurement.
{"subject": "A step of wet etching: the Si–As bond of Si(OH)₃–AsH₂, attacked in water by water, with 3 further water molecules", "context": "The cluster is a free molecule that stands for one site of arsenic-doped silicon, with no lattice to hold it. The etchant is met in rinses and every aqueous bath. Clusters and etchants are crossed systematically, so this needn't be a workable etch, and one step's rate isn't a film's etch rate.", "cluster_smiles": "O[Si:1](O)(O)[AsH2:2]", "etchant_smiles": "[OH2:3]", "numbered_atoms": "1 is the centre, 2 leaves it, and 3 or an atom like it attacks. Protons on N, O, S and halogens are free to move, so the names are of the starting forms.", "total_charge": 0, "method": {"search": "A learned potential (OrbMol-v2), with a correction for the solvent that we fitted to DFT, searched at random for the complexes, intermediates and saddles, with protons passing directly or by way of the other molecules. It kept only paths on which the named etchant breaks the named bond, though a water may bind the centre too, and which leave the cluster's other bonds whole. So an attack by another of the molecules, on another bond or on a capping group may be faster. Most of that search ran on a quicker network that we taught to copy the potential, which then refined the lowest. All structures are closed shells, so no path by way of radicals, or of the solid's own electrons and holes, was searched.", "structures_and_vibrations": "B3LYP-D4 in PySCF, in a C-PCM continuum of water with SMD's radii (but at least 2 Å for metals), then converged the lowest candidates, followed each saddle downhill to both its ends by relaxations in short steps, and gave the vibrations, by differences of its forces. Its basis is def2-SVP on H to F, and def2-TZVP on heavier atoms without the main groups' f functions, with diffuse functions on N, chalcogens and halogens. Every structure, vibration and energy here is from DFT or beyond. ", "energies": "Final energies are single points by PySCF, in the def2-TZVPD basis with density fitting, in SMD's continuum of water at 25 °C, with SMD18's radii for Br and I and at least 2 Å for each metal. Elements past Kr have def2's scalar-relativistic core potentials, and there is no other relativity, no spin–orbit coupling and no counterpoise correction. The second continuum is C-PCM, with 1.2 times the van der Waals radii (1.32 Å for H, and at least 2.4 Å for metals) and no surface tensions. The values in a vacuum are on the same structures. There most ions with two or more negative charges don't bind their last electrons, which only the basis holds in. CCSD(T) is a composite estimate of its basis limit in a vacuum, with ωB97M-V's solvation energy added: Hartree–Fock in quadruple zeta, MP2's correlation extrapolated from triple and quadruple zeta (both by PySCF), and Psi4's DLPNO-CCSD(T) less its local MP2 in triple zeta, with its normal cut-offs, but for a tight one on pairs and looser ones on triples. The bases are jun-cc-pV(n+d)Z for H, B to F and Al to Cl, cc-pwCVnZ for the d block, and aug-cc-pwCVnZ less its highest diffuse shell for the heavier p block, with core potentials from Cu on. The d block's outer cores and the heavier p block's d shells are correlated, and other cores are frozen. On 14 small reactions of ours, the local approximation was 0.014 eV (0.6% of their mean size) from canonical CCSD(T) on average, and at most 0.04 eV (3%), and bound every complex a little too weakly.", "charges_and_bond_orders": "Charges, Wiberg's bond orders (both in intrinsic atomic orbitals) and frontier levels are ωB97M-V's in SMD. Atoms are numbered by their lines in that point's own structure, and angles are in degrees.", "free_energies": "A free energy adds to each method's energy the zero-point and thermal terms of a rigid rotor and harmonic oscillator, with Grimme's free-rotor entropy for soft modes, at 1 mol/L. Each state is the lowest arrangement that was found for it, with no symmetry number or entropy of conformers, so values are for one bond. Changes of conformer and of hydrogen bonds, the moves of protons away from an intermediate's centre or within the reactants' and products' complexes, and a metal's uptake of water are all taken to be fast.", "barriers_and_rates": "The barrier is the largest rise in free energy along the path, from the separate reactants, their complex, or any intermediate that is reached before that rise's top. B3LYP-D4, with estimated thermal terms, judges which minima off the path are so reached. But where such a minimum seemed deep enough to raise the barrier, and its way in lay within about 30 kJ/mol of that top, ωB97M-V at 25 °C settles it for all methods. Every method's barrier is along the path that is lowest by ωB97M-V, which needn't be its own lowest. Rates are Eyring's, with no tunnelling or recrossing. The continuum is that of pure water at 25 °C at every temperature, which is a rough stand-in for a hot or concentrated bath, and its own entropy is counted in the energy. Bringing molecules together costs a gas's entropy here, so a barrier from the separate reactants probably grows too fast with temperature, by roughly 15 kJ/mol in 100 K, and these rates give no reliable activation energy."}, "known_errors": "These calculations missed their check against measurements, in every method. On 31 measured rates of molecules in water, ωB97M-V's barriers are 13 kJ/mol (17%) off on average, which is over a hundredfold in rate. It orders 49 of 53 clearly different pairs of molecules' rates rightly, but its differences are about as far off as the measured ones are large. Against 19 etch rates of Si, Ge and their compounds, each taken as one site's barrier, it's 27 kJ/mol (30%) off, and orders only 16 of 21 clear pairs rightly, so it doesn't predict selectivities. Its 22 activation energies are 30 kJ/mol (51%) too low on average. No molecule tested an oxidation, fluoride's attack on Si, or any bond of Si or Ge but Si–O, and nothing tested HfO₂, ZrO₂, a low-k film or any III–V compound but AlN. In our own tests, three new searches in place of the one, with an earlier and less thorough way of following them up, moved 102 barriers by 4 kJ/mol (6%) on average, 13 of them by over 10, and by at most 26. Converging and vibrating the structures again in a triple-zeta basis on every atom moved 21 smaller cases' barriers by 1.2 kJ/mol (1.4%) on average, and by at most 4. The forces leave out the grid's response. Adding it, on a finer grid, moved 34 structures' free energies by 0.3 kJ/mol on average (0.4% of a typical barrier), and by at most 3.", "separate_reactants": {"about": "The zero of every level is the cluster alone at 1 mol/L, and the etchant together with its waters at 13.8 mol/L, which is pure water's 55.3 shared among such clusters, each in the continuum.", "cluster": {"centre": "Si2", "centre's_charge": 1.63, "centre's_neighbours": [{"atoms": "Si2–As5", "group": "AsH₂, which leaves", "length_ang": 2.366, "bond_order": 0.91, "charge": -0.13}, {"atoms": "Si2–O1", "group": "OH", "length_ang": 1.647, "bond_order": 0.74, "charge": -0.92, "hydrogen_bonds_accepted": 0, "angle_from_the_leaving_atom": 111}, {"atoms": "Si2–O3", "group": "OH", "length_ang": 1.651, "bond_order": 0.73, "charge": -0.92, "hydrogen_bonds_accepted": 0, "angle_from_the_leaving_atom": 109}, {"atoms": "Si2–O4", "group": "OH", "length_ang": 1.643, "bond_order": 0.74, "charge": -0.91, "hydrogen_bonds_accepted": 0, "angle_from_the_leaving_atom": 117}], "highest_filled_eV": -9.223, "lowest_empty_eV": 0.701}, "etchant_with_its_waters": {"molecules": "4 H₂O", "highest_filled_eV": -11.552}}, "mechanism": "associative: the centre takes a new group, and the bond breaks afterwards", "lowest_path_found": [{"point": "the reactants' complex", "molecules": "AsSiH₅O₃ + 4 H₂O", "free_energy_at_25_C_kJ_per_mol": {"ωB97M-V": 10.8, "PBE0-D3(BJ)": 5.8, "r²SCAN-D4": 4.7, "LC-ωPBE-D3(BJ)": 10.7, "ωB97M-V in C-PCM": 10.6}, "energy_without_thermal_terms_by_ωB97M-V_kJ_per_mol": -40.4, "centre": "Si2", "centre's_charge": 1.62, "centre's_neighbours": [{"atoms": "Si2–As5", "group": "AsH₂, which leaves", "length_ang": 2.37, "bond_order": 0.9, "charge": -0.15}, {"atoms": "Si2–O1", "group": "OH", "length_ang": 1.636, "bond_order": 0.76, "charge": -0.94, "hydrogen_bonds_accepted": 0, "angle_from_the_leaving_atom": 110}, {"atoms": "Si2–O3", "group": "OH", "length_ang": 1.648, "bond_order": 0.74, "charge": -0.91, "hydrogen_bonds_accepted": 0, "angle_from_the_leaving_atom": 117}, {"atoms": "Si2–O4", "group": "OH", "length_ang": 1.65, "bond_order": 0.73, "charge": -0.91, "hydrogen_bonds_accepted": 1, "angle_from_the_leaving_atom": 108}]}, {"point": "saddle 1", "what": "Between the two ends of its descents, Si2–O8 forms.", "unstable_mode_per_cm": "125i", "that_mode_mostly_changes": ["Si2–O8"], "free_energy_at_25_C_kJ_per_mol": {"ωB97M-V": 57.2, "PBE0-D3(BJ)": 62.6, "r²SCAN-D4": 58.0, "LC-ωPBE-D3(BJ)": 62.1, "ωB97M-V in C-PCM": 56.9}, "energy_without_thermal_terms_by_ωB97M-V_kJ_per_mol": 1.9, "note": "By ωB97M-V, with the thermal terms, it lies under a neighbouring minimum, and so is no barrier from that side.", "centre": "Si2", "centre's_charge": 1.59, "centre's_neighbours": [{"atoms": "Si2–As5", "group": "AsH₂, which leaves", "length_ang": 2.374, "bond_order": 0.9, "charge": -0.12}, {"atoms": "Si2–O1", "group": "OH", "length_ang": 1.674, "bond_order": 0.69, "charge": -0.88, "hydrogen_bonds_accepted": 1, "angle_from_the_leaving_atom": 116}, {"atoms": "Si2–O3", "group": "OH", "length_ang": 1.694, "bond_order": 0.67, "charge": -0.94, "hydrogen_bonds_accepted": 0, "angle_from_the_leaving_atom": 103}, {"atoms": "Si2–O4", "group": "OH", "length_ang": 1.665, "bond_order": 0.72, "charge": -0.91, "hydrogen_bonds_accepted": 0, "angle_from_the_leaving_atom": 120}, {"atoms": "Si2–O8", "group": "OH₂", "length_ang": 2.325, "bond_order": 0.2, "charge": -0.76, "hydrogen_bonds_accepted": 0, "angle_from_the_leaving_atom": 79}]}, {"point": "intermediate 1", "what": "an adduct", "molecules": "AsSiH₇O₄ + 3 H₂O", "free_energy_at_25_C_kJ_per_mol": {"ωB97M-V": 58.9, "PBE0-D3(BJ)": 60.3, "r²SCAN-D4": 56.4, "LC-ωPBE-D3(BJ)": 61.5, "ωB97M-V in C-PCM": 59.4}, "energy_without_thermal_terms_by_ωB97M-V_kJ_per_mol": -0.1, "centre": "Si2", "centre's_charge": 1.58, "centre's_neighbours": [{"atoms": "Si2–As5", "group": "AsH₂, which leaves", "length_ang": 2.384, "bond_order": 0.89, "charge": -0.13}, {"atoms": "Si2–O1", "group": "OH", "length_ang": 1.681, "bond_order": 0.69, "charge": -0.88, "hydrogen_bonds_accepted": 1, "angle_from_the_leaving_atom": 121}, {"atoms": "Si2–O3", "group": "OH₂", "length_ang": 2.105, "bond_order": 0.29, "charge": -0.72, "hydrogen_bonds_accepted": 0, "angle_from_the_leaving_atom": 84}, {"atoms": "Si2–O4", "group": "OH", "length_ang": 1.678, "bond_order": 0.69, "charge": -0.88, "hydrogen_bonds_accepted": 1, "angle_from_the_leaving_atom": 119}, {"atoms": "Si2–O7", "group": "OH", "length_ang": 1.712, "bond_order": 0.65, "charge": -0.94, "hydrogen_bonds_accepted": 0, "angle_from_the_leaving_atom": 98}]}, {"point": "saddle 2", "what": "Between the two ends of its descents, Si2–As5 breaks.", "unstable_mode_per_cm": "82i", "that_mode_mostly_changes": ["Si2–As5"], "free_energy_at_25_C_kJ_per_mol": {"ωB97M-V": 72.9, "PBE0-D3(BJ)": 73.9, "r²SCAN-D4": 68.5, "LC-ωPBE-D3(BJ)": 79.3, "ωB97M-V in C-PCM": 72.8}, "energy_without_thermal_terms_by_ωB97M-V_kJ_per_mol": 37.7, "centre": "Si2", "centre's_charge": 1.88, "centre's_neighbours": [{"atoms": "Si2–As5", "group": "AsH₂, which leaves", "length_ang": 3.255, "bond_order": 0.21, "charge": -0.63}, {"atoms": "Si2–O1", "group": "OH", "length_ang": 1.643, "bond_order": 0.75, "charge": -0.91, "hydrogen_bonds_accepted": 0, "angle_from_the_leaving_atom": 80}, {"atoms": "Si2–O3", "group": "OH", "length_ang": 1.641, "bond_order": 0.75, "charge": -0.91, "hydrogen_bonds_accepted": 0, "angle_from_the_leaving_atom": 80}, {"atoms": "Si2–O4", "group": "OH", "length_ang": 1.619, "bond_order": 0.8, "charge": -0.93, "hydrogen_bonds_accepted": 0, "angle_from_the_leaving_atom": 87}, {"atoms": "Si2–O6", "group": "OH₂", "length_ang": 1.726, "bond_order": 0.54, "charge": -0.73, "hydrogen_bonds_accepted": 0, "angle_from_the_leaving_atom": 176}]}, {"point": "intermediate 2", "what": "an intermediate with the bond broken and a new group on the centre", "molecules": "SiH₅O₄⁺ + AsH₂⁻ + 3 H₂O", "free_energy_at_25_C_kJ_per_mol": {"ωB97M-V": 65.3, "PBE0-D3(BJ)": 58.1, "r²SCAN-D4": 50.8, "LC-ωPBE-D3(BJ)": 67.4, "ωB97M-V in C-PCM": 63.7}, "energy_without_thermal_terms_by_ωB97M-V_kJ_per_mol": 28.4, "centre": "Si2", "centre's_charge": 1.96, "centre's_neighbours": [{"atoms": "Si2–As5", "group": "AsH₂, which leaves", "length_ang": 4.014, "bond_order": 0, "charge": -0.64}, {"atoms": "Si2–O1", "group": "OH", "length_ang": 1.625, "bond_order": 0.78, "charge": -0.91, "hydrogen_bonds_accepted": 0, "angle_from_the_leaving_atom": 151}, {"atoms": "Si2–O3", "group": "OH", "length_ang": 1.618, "bond_order": 0.8, "charge": -0.93, "hydrogen_bonds_accepted": 0, "angle_from_the_leaving_atom": 52}, {"atoms": "Si2–O4", "group": "OH", "length_ang": 1.609, "bond_order": 0.81, "charge": -0.94, "hydrogen_bonds_accepted": 0, "angle_from_the_leaving_atom": 96}, {"atoms": "Si2–O7", "group": "OH₂", "length_ang": 1.704, "bond_order": 0.57, "charge": -0.76, "hydrogen_bonds_accepted": 0, "angle_from_the_leaving_atom": 72}], "imaginary_modes_counted_as_real_per_cm": ["17i"]}, {"point": "saddle 3", "what": "Between the two ends of its descents, H15 moves from O6 to As5 and H17 moves from O7 to O6.", "unstable_mode_per_cm": "262i", "that_mode_mostly_changes": ["O6–H17", "O7–H17"], "free_energy_at_25_C_kJ_per_mol": {"ωB97M-V": 63.0, "PBE0-D3(BJ)": 55.7, "r²SCAN-D4": 47.6, "LC-ωPBE-D3(BJ)": 64.6, "ωB97M-V in C-PCM": 61.2}, "energy_without_thermal_terms_by_ωB97M-V_kJ_per_mol": 30.5, "note": "By ωB97M-V, with the thermal terms, it lies under a neighbouring minimum, and so is no barrier from that side.", "centre": "Si2", "centre's_charge": 1.96, "centre's_neighbours": [{"atoms": "Si2–As5", "group": "AsH₂, which leaves", "length_ang": 3.96, "bond_order": 0, "charge": -0.64}, {"atoms": "Si2–O1", "group": "OH", "length_ang": 1.627, "bond_order": 0.77, "charge": -0.91, "hydrogen_bonds_accepted": 0, "angle_from_the_leaving_atom": 161}, {"atoms": "Si2–O3", "group": "OH", "length_ang": 1.623, "bond_order": 0.79, "charge": -0.93, "hydrogen_bonds_accepted": 0, "angle_from_the_leaving_atom": 54}, {"atoms": "Si2–O4", "group": "OH", "length_ang": 1.611, "bond_order": 0.81, "charge": -0.94, "hydrogen_bonds_accepted": 0, "angle_from_the_leaving_atom": 87}, {"atoms": "Si2–O7", "group": "OH₂", "length_ang": 1.689, "bond_order": 0.6, "charge": -0.78, "hydrogen_bonds_accepted": 0, "angle_from_the_leaving_atom": 76}], "other_changing_bonds": [{"atoms": "As5–H15", "length_ang": 2.215, "bond_order": 0.2}, {"atoms": "O6–H15", "length_ang": 1.024, "bond_order": 0.67}, {"atoms": "O6–H17", "length_ang": 1.316, "bond_order": 0.32}, {"atoms": "O7–H17", "length_ang": 1.122, "bond_order": 0.5}]}, {"point": "the products' complex", "molecules": "SiH₄O₄ + AsH₃ + 3 H₂O", "free_energy_at_25_C_kJ_per_mol": {"ωB97M-V": -68.1, "PBE0-D3(BJ)": -58.8, "r²SCAN-D4": -68.0, "LC-ωPBE-D3(BJ)": -62.1, "ωB97M-V in C-PCM": -61.9}, "energy_without_thermal_terms_by_ωB97M-V_kJ_per_mol": -112.2, "centre": "Si2", "centre's_charge": 1.94, "centre's_neighbours": [{"atoms": "Si2–As5", "group": "AsH₃, which leaves", "length_ang": 4.218, "bond_order": 0, "charge": 0.11}, {"atoms": "Si2–O1", "group": "OH", "length_ang": 1.627, "bond_order": 0.77, "charge": -0.94, "hydrogen_bonds_accepted": 0}, {"atoms": "Si2–O3", "group": "OH", "length_ang": 1.655, "bond_order": 0.7, "charge": -0.9, "hydrogen_bonds_accepted": 1}, {"atoms": "Si2–O4", "group": "OH", "length_ang": 1.628, "bond_order": 0.77, "charge": -0.94, "hydrogen_bonds_accepted": 0}, {"atoms": "Si2–O7", "group": "OH", "length_ang": 1.637, "bond_order": 0.75, "charge": -0.92, "hydrogen_bonds_accepted": 0}], "imaginary_modes_counted_as_real_per_cm": ["43i"]}], "barrier": {"at_25_C_kJ_per_mol": {"ωB97M-V": 72.9, "PBE0-D3(BJ)": 73.9, "r²SCAN-D4": 68.5, "LC-ωPBE-D3(BJ)": 79.3, "ωB97M-V in C-PCM": 72.8}, "range_over_the_methods_kJ_per_mol": 10.8, "that_range_as_percent_of_ωB97M-V's_barrier": 15, "by_ωB97M-V_it_runs": "from the separate reactants to saddle 2", "its_parts_by_ωB97M-V_kJ_per_mol": {"energy_in_a_vacuum": 71.3, "the_continuum": -33.6, "zero_point_energy": -2.1, "thermal_enthalpy": 2.9, "minus_T_times_entropy": 34.4}, "the_same_rise_by_the_structures'_B3LYP-D4_kJ_per_mol": 86.8}, "rates": [{"celsius": 25, "barrier_by_ωB97M-V_kJ_per_mol": 72.9, "log10_of_the_rate_per_second_in_pure_water": {"ωB97M-V": 0.0, "PBE0-D3(BJ)": -0.1, "r²SCAN-D4": 0.8, "LC-ωPBE-D3(BJ)": -1.1, "ωB97M-V in C-PCM": 0.0}}, {"celsius": 80, "barrier_by_ωB97M-V_kJ_per_mol": 80.5, "log10_of_the_rate_per_second_in_pure_water": {"ωB97M-V": 1.0, "PBE0-D3(BJ)": 0.8, "r²SCAN-D4": 1.6, "LC-ωPBE-D3(BJ)": 0.0, "ωB97M-V in C-PCM": 1.0}}, {"celsius": 160, "barrier_by_ωB97M-V_kJ_per_mol": 91.9, "log10_of_the_rate_per_second_in_pure_water": {"ωB97M-V": 1.9, "PBE0-D3(BJ)": 1.8, "r²SCAN-D4": 2.4, "LC-ωPBE-D3(BJ)": 1.1, "ωB97M-V in C-PCM": 1.9}}], "another_path": {"mechanism": "associative: the centre takes a new group, and the bond breaks afterwards", "points": ["the reactants' complex", "saddle 1", "intermediate 1", {"point": "saddle 4", "what": "Between the two ends of its descents, Si2–As5 breaks and H18 moves from O7 to O9.", "unstable_mode_per_cm": "78i", "that_mode_mostly_changes": ["Si2–As5", "O9–H18"], "free_energy_at_25_C_kJ_per_mol": {"ωB97M-V": 73.3, "PBE0-D3(BJ)": 71.2, "r²SCAN-D4": 64.8, "LC-ωPBE-D3(BJ)": 79.6, "ωB97M-V in C-PCM": 72.0}, "energy_without_thermal_terms_by_ωB97M-V_kJ_per_mol": 30.4, "centre": "Si2", "centre's_charge": 1.89, "centre's_neighbours": [{"atoms": "Si2–As5", "group": "AsH₂, which leaves", "length_ang": 3.293, "bond_order": 0.2, "charge": -0.65}, {"atoms": "Si2–O1", "group": "OH", "length_ang": 1.636, "bond_order": 0.76, "charge": -0.91, "hydrogen_bonds_accepted": 0, "angle_from_the_leaving_atom": 81}, {"atoms": "Si2–O3", "group": "OH", "length_ang": 1.649, "bond_order": 0.72, "charge": -0.88, "hydrogen_bonds_accepted": 1, "angle_from_the_leaving_atom": 80}, {"atoms": "Si2–O4", "group": "OH", "length_ang": 1.637, "bond_order": 0.76, "charge": -0.91, "hydrogen_bonds_accepted": 0, "angle_from_the_leaving_atom": 81}, {"atoms": "Si2–O7", "group": "OH₂", "length_ang": 1.701, "bond_order": 0.58, "charge": -0.76, "hydrogen_bonds_accepted": 0, "angle_from_the_leaving_atom": 179}], "other_changing_bonds": [{"atoms": "O7–H18", "length_ang": 1.088, "bond_order": 0.54}, {"atoms": "O9–H18", "length_ang": 1.369, "bond_order": 0.28}]}, {"point": "intermediate 3", "what": "an intermediate with the bond broken and a new group on the centre", "molecules": "SiH₄O₄ + AsH₂⁻ + H₃O⁺ + 2 H₂O", "free_energy_at_25_C_kJ_per_mol": {"ωB97M-V": 44.8, "PBE0-D3(BJ)": 37.9, "r²SCAN-D4": 31.2, "LC-ωPBE-D3(BJ)": 47.9, "ωB97M-V in C-PCM": 38.6}, "energy_without_thermal_terms_by_ωB97M-V_kJ_per_mol": 0.8, "centre": "Si2", "centre's_charge": 1.96, "centre's_neighbours": [{"atoms": "Si2–As5", "group": "AsH₂, which leaves", "length_ang": 4.088, "bond_order": 0, "charge": -0.56}, {"atoms": "Si2–O1", "group": "OH", "length_ang": 1.619, "bond_order": 0.79, "charge": -0.93, "hydrogen_bonds_accepted": 0, "angle_from_the_leaving_atom": 49}, {"atoms": "Si2–O3", "group": "OH", "length_ang": 1.634, "bond_order": 0.76, "charge": -0.92, "hydrogen_bonds_accepted": 0, "angle_from_the_leaving_atom": 154}, {"atoms": "Si2–O4", "group": "OH", "length_ang": 1.645, "bond_order": 0.71, "charge": -0.89, "hydrogen_bonds_accepted": 1, "angle_from_the_leaving_atom": 92}, {"atoms": "Si2–O9", "group": "OH", "length_ang": 1.643, "bond_order": 0.71, "charge": -0.89, "hydrogen_bonds_accepted": 1, "angle_from_the_leaving_atom": 76}]}, {"point": "saddle 5", "what": "Between the two ends of its descents, H18 moves from O7 to O9 and H21 moves from O9 to As5.", "unstable_mode_per_cm": "569i", "that_mode_mostly_changes": ["O7–H18", "O9–H18"], "free_energy_at_25_C_kJ_per_mol": {"ωB97M-V": 43.2, "PBE0-D3(BJ)": 36.2, "r²SCAN-D4": 27.9, "LC-ωPBE-D3(BJ)": 46.1, "ωB97M-V in C-PCM": 40.9}, "energy_without_thermal_terms_by_ωB97M-V_kJ_per_mol": 4.9, "note": "By ωB97M-V, with the thermal terms, it lies under a neighbouring minimum, and so is no barrier from that side.", "centre": "Si2", "centre's_charge": 1.95, "centre's_neighbours": [{"atoms": "Si2–As5", "group": "AsH₂, which leaves", "length_ang": 3.931, "bond_order": 0, "charge": -0.58}, {"atoms": "Si2–O1", "group": "OH", "length_ang": 1.651, "bond_order": 0.69, "charge": -0.89, "hydrogen_bonds_accepted": 1, "angle_from_the_leaving_atom": 83}, {"atoms": "Si2–O3", "group": "OH", "length_ang": 1.625, "bond_order": 0.77, "charge": -0.94, "hydrogen_bonds_accepted": 0, "angle_from_the_leaving_atom": 76}, {"atoms": "Si2–O4", "group": "OH", "length_ang": 1.628, "bond_order": 0.77, "charge": -0.94, "hydrogen_bonds_accepted": 0, "angle_from_the_leaving_atom": 55}, {"atoms": "Si2–O8", "group": "OH", "length_ang": 1.638, "bond_order": 0.75, "charge": -0.92, "hydrogen_bonds_accepted": 0, "angle_from_the_leaving_atom": 163}], "other_changing_bonds": [{"atoms": "As5–H21", "length_ang": 2.147, "bond_order": 0.25}, {"atoms": "O7–H18", "length_ang": 1.234, "bond_order": 0.4}, {"atoms": "O9–H18", "length_ang": 1.188, "bond_order": 0.44}, {"atoms": "O9–H21", "length_ang": 1.047, "bond_order": 0.63}]}, "the products' complex"], "barrier_at_25_C_kJ_per_mol": {"ωB97M-V": 73.3, "PBE0-D3(BJ)": 71.2, "r²SCAN-D4": 64.8, "LC-ωPBE-D3(BJ)": 79.6, "ωB97M-V in C-PCM": 72.0}}, "net_reaction": {"about": "That bond's reaction with the neutral reagent, between separate molecules in the continuum with no explicit water, each at 1 mol/L but for water, which is pure. Against eight measured equilibria, ωB97M-V's net reactions are 28 kJ/mol (109%) too favourable for the four in which HF replaces a borate's OH, and 6 (47%) off on average for the rest.", "smiles": "O + O[Si](O)(O)[AsH2] >> O[Si](O)(O)O + [AsH3]", "free_energy_at_25_C_kJ_per_mol": {"ωB97M-V": -92.3, "PBE0-D3(BJ)": -78.5, "r²SCAN-D4": -89.9, "LC-ωPBE-D3(BJ)": -84.3, "CCSD(T)": -90.2, "ωB97M-V in C-PCM": -97.0}, "energy_without_thermal_terms_by_ωB97M-V_kJ_per_mol": -77.8}, "other_saddles_or_held_points": {"about": "These are the structures' own B3LYP-D4 energies, with no thermal terms, above the reactants' complex. None is on the paths above.", "list": [{"between": ["intermediate 3", "an adduct"], "is_a_saddle": true, "energy_kJ_per_mol": 76.0, "changing_bonds_ang": ["Si–As 3.01"]}, {"between": ["the reactants' complex", "an adduct"], "is_a_saddle": true, "energy_kJ_per_mol": 85.5, "changing_bonds_ang": ["O–H 1.47", "O–H 1.24", "O–H 1.05", "O–H 1.19"]}, {"between": ["intermediate 1", "an adduct"], "is_a_saddle": true, "energy_kJ_per_mol": 92.4, "changing_bonds_ang": ["O–H 2.55"]}]}, "starts_in_the_search": 9276, "series": ["Si(OH)₃ bound to a dopant, in which what changes is the group that leaves", "Si(OH)₃–AsH₂ with each etchant"], "structures_ang": {"the separate cluster": ["O 0.203 -0.043 -1.930", "Si 0.208 0.272 -0.313", "O -0.180 1.840 0.026", "O 1.807 0.113 0.031", "As -1.295 -1.162 0.819", "H -0.650 -0.115 -2.384", "H -1.116 2.091 0.067", "H 2.094 0.246 0.947", "H -0.417 -2.383 0.568", "H -0.653 -0.860 2.169"], "the reactants' complex": ["O 1.395 1.272 -0.756", "Si 1.168 -0.254 -1.300", "O 1.663 -0.137 -2.868", "O -0.423 -0.692 -1.311", "As 2.324 -1.797 0.079", "O -1.318 -1.756 0.977", "O -2.304 1.348 -0.945", "O 0.777 1.622 1.833", "O -1.851 0.849 1.694", "H 1.194 1.434 0.208", "H 1.562 -0.917 -3.434", "H -0.762 -1.161 -0.495", "H 3.687 -1.400 -0.478", "H 2.146 -2.940 -0.915", "H -1.543 -0.891 1.395", "H -0.548 -2.083 1.469", "H -1.634 0.681 -1.220", "H -1.954 2.197 -1.255", "H 1.250 0.964 2.366", "H -0.174 1.356 1.882", "H -2.112 1.138 0.781", "H -2.543 1.169 2.292"], "saddle 1": ["O -1.157 -0.152 -0.637", "Si -0.010 -1.362 -0.790", "O -0.869 -2.282 -1.924", "O 0.076 -2.388 0.517", "As 1.963 -0.783 -1.978", "O -0.624 0.617 2.907", "O 1.270 2.613 0.016", "O 1.072 -0.048 0.795", "O -1.365 2.183 0.742", "H -1.917 -0.277 -1.227", "H -0.375 -2.981 -2.376", "H -0.383 -3.230 0.371", "H 2.913 -1.422 -0.976", "H 1.925 -2.020 -2.870", "H -1.305 -0.045 3.100", "H -1.053 1.249 2.287", "H 1.349 2.689 -0.948", "H 0.306 2.689 0.199", "H 1.232 0.873 0.481", "H 0.502 0.065 1.592", "H -2.185 2.652 0.528", "H -1.366 1.360 0.193"], "intermediate 1": ["O 1.128 -0.784 -0.115", "Si 0.458 -0.164 1.297", "O 0.004 1.492 0.079", "O -1.216 -0.228 1.382", "As 1.611 1.457 2.611", "O 0.708 -0.476 -2.823", "O 0.689 -1.512 2.327", "O -1.465 1.063 -2.078", "O -3.017 -0.718 -0.665", "H 1.488 -1.676 0.008", "H 0.800 1.920 -0.274", "H -1.519 -0.868 2.045", "H 2.375 2.103 1.461", "H 2.758 0.515 2.961", "H 1.438 0.035 -3.203", "H 0.924 -0.559 -1.864", "H -2.103 0.401 -1.720", "H 1.584 -1.628 2.676", "H -0.593 1.342 -0.723", "H -0.765 0.525 -2.517", "H -2.912 -1.643 -0.938", "H -2.376 -0.597 0.074"], "saddle 2": ["O -1.212 -1.075 -0.113", "Si -0.171 0.195 -0.162", "O -0.727 1.582 -0.843", "O 1.419 -0.110 -0.141", "As -0.145 -0.662 -3.303", "O -0.294 0.714 1.480", "O 2.911 -1.238 -2.088", "O 1.217 -0.106 3.338", "O -2.436 1.620 2.492", "H -1.389 -1.437 -1.000", "H -0.871 1.477 -1.801", "H 1.910 -0.546 -0.885", "H -0.866 0.517 -3.965", "H -1.384 -1.561 -3.386", "H 0.336 0.364 2.222", "H -1.173 1.083 1.874", "H 2.233 -1.268 -2.794", "H 3.124 -2.168 -1.911", "H 1.265 -1.076 3.360", "H 2.134 0.188 3.205", "H -2.688 2.474 2.102", "H -3.190 1.032 2.320"], "intermediate 2": ["O -2.734 -1.133 -1.222", "Si -1.414 -0.955 -0.292", "O -0.365 -2.050 -0.856", "O -1.768 -1.028 1.276", "As 2.569 -1.072 0.200", "O 0.902 1.553 0.980", "O -0.798 0.610 -0.565", "O -0.370 1.426 -2.899", "O -0.447 0.340 3.109", "H -3.547 -0.661 -0.985", "H 0.597 -1.948 -0.578", "H -1.252 -0.542 1.987", "H 3.419 -1.872 1.187", "H 3.684 -1.003 -0.844", "H 1.670 0.915 0.821", "H 1.223 2.448 0.785", "H -0.084 1.068 0.093", "H -0.624 0.938 -1.546", "H 0.232 0.834 -3.380", "H -1.184 1.446 -3.429", "H 0.124 0.891 2.532", "H 0.167 -0.205 3.625"], "saddle 3": ["O -2.520 -1.229 -1.262", "Si -1.149 -1.091 -0.396", "O -0.089 -2.200 -0.926", "O -1.479 -1.198 1.177", "As 2.668 -1.327 0.631", "O 1.122 1.453 0.818", "O -0.552 0.468 -0.652", "O -1.068 1.846 -2.704", "O -0.788 0.782 2.814", "H -2.480 -1.562 -2.171", "H 0.823 -2.168 -0.516", "H -1.244 -0.465 1.816", "H 3.172 -1.968 1.924", "H 4.049 -1.343 -0.026", "H 1.823 0.708 0.859", "H 1.561 2.248 0.474", "H 0.220 0.968 -0.009", "H -0.771 1.017 -1.506", "H -0.842 1.379 -3.526", "H -2.017 2.042 -2.777", "H -0.045 1.181 2.318", "H -0.396 0.459 3.640"], "the products' complex": ["O 1.318 -2.093 1.276", "Si 0.956 -0.520 1.476", "O -0.675 -0.379 1.232", "O 1.758 0.506 0.499", "As -1.309 2.903 0.501", "O 0.619 0.909 -1.920", "O 1.418 -0.079 2.984", "O -1.215 -1.120 -1.417", "O 0.525 -3.228 -1.040", "H 1.056 -2.542 0.426", "H -1.024 0.537 1.195", "H 1.373 0.684 -0.402", "H -1.510 3.125 -0.993", "H -2.199 4.069 0.906", "H 0.161 1.764 -1.899", "H -0.102 0.239 -1.888", "H -0.025 3.719 0.554", "H 1.172 -0.650 3.726", "H -1.254 -0.905 -0.459", "H -2.133 -1.185 -1.719", "H 1.223 -3.200 -1.713", "H -0.135 -2.553 -1.325"], "saddle 4": ["O -1.428 0.631 1.700", "Si -0.120 0.426 0.740", "O -0.177 1.064 -0.779", "O 1.366 0.364 1.424", "As 0.232 3.624 1.435", "O -2.495 -2.488 0.788", "O -0.332 -1.225 0.391", "O 0.992 -0.300 -2.926", "O 1.013 -2.403 -1.292", "H -1.510 1.546 2.021", "H -0.024 2.028 -0.775", "H 1.728 1.245 1.627", "H 1.747 3.480 1.643", "H 0.420 4.004 -0.041", "H -2.694 -2.563 1.737", "H -3.261 -2.028 0.408", "H -1.227 -1.713 0.563", "H 0.283 -1.767 -0.325", "H 0.606 0.286 -2.235", "H 1.846 0.101 -3.151", "H 1.902 -2.616 -0.964", "H 1.132 -1.695 -1.988"], "intermediate 3": ["O 1.306 2.122 0.083", "Si 1.233 1.049 1.294", "O 2.187 1.540 2.526", "O -0.335 0.886 1.763", "As 0.221 0.683 -2.649", "O -1.666 -1.394 -1.264", "O -2.643 0.423 0.284", "O 0.022 -2.554 0.307", "O 1.733 -0.460 0.881", "H 1.021 1.828 -0.832", "H 2.120 2.451 2.852", "H -0.518 0.391 2.578", "H -0.450 1.379 -3.832", "H 1.272 -0.001 -3.523", "H -1.057 -0.776 -1.884", "H -2.130 -0.723 -0.644", "H -1.851 0.651 0.825", "H -3.313 0.127 0.919", "H -1.005 -1.904 -0.669", "H 0.526 -3.268 -0.115", "H 0.683 -1.852 0.515", "H 2.646 -0.598 0.583"], "saddle 5": ["O -1.817 -0.408 0.276", "Si -1.632 0.227 -1.237", "O -0.368 1.244 -1.148", "O -1.335 -0.886 -2.388", "As 1.503 -2.144 -1.301", "O 0.316 2.585 1.147", "O 0.031 0.093 2.168", "O -3.060 0.946 -1.591", "O 1.980 -1.275 1.728", "H -2.572 -0.986 0.467", "H -0.188 1.778 -0.339", "H -0.474 -1.382 -2.268", "H 1.914 -3.610 -1.453", "H 2.727 -1.637 -2.067", "H 1.196 2.993 1.101", "H 0.215 1.036 1.918", "H -0.680 -0.187 1.531", "H 1.037 -0.585 1.939", "H -0.272 3.275 1.495", "H -3.221 1.253 -2.496", "H 1.913 -1.599 0.734", "H 2.787 -0.733 1.782"]}, "run_times": ["search by a learned potential (OrbMol-v2) plus a model of solvation, 2 runs (12 to 22 atoms): 287 to 1,545 s each on 16 vCPUs (AMD EPYC).", "convergence of saddles, with the descents to their ends, by B3LYP-D4 in C-PCM water, in PySCF, 9 runs (22 atoms): 270 to 813 s each on 8 vCPUs (AMD EPYC, Intel Xeon).", "relaxation of the lowest candidates by B3LYP-D4 in C-PCM water, in PySCF, 6 runs (22 atoms): 43 to 490 s each on 8 vCPUs (AMD EPYC).", "vibrations by B3LYP-D4 in C-PCM water, in PySCF, 10 runs (22 atoms): 416 to 725 s each on 16 vCPUs (AMD EPYC, Intel Xeon).", "def2-TZVPD single points in PySCF, in four functionals in SMD water, and in ωB97M-V also in C-PCM and a vacuum, 21 runs (3 to 22 atoms): 18 to 734 s each on 4 vCPUs (AMD EPYC, Intel Xeon).", "search by a learned potential (OrbMol-v2) plus a model of solvation, 4 runs (3 to 10 atoms): 10 to 208 s each on 4 vCPUs (AMD EPYC).", "relaxation of the lowest candidates by B3LYP-D4 in C-PCM water, in PySCF, 5 runs (3 to 12 atoms): 17 to 143 s each on 4 vCPUs (AMD EPYC, Intel Xeon).", "vibrations by B3LYP-D4 in C-PCM water, in PySCF, 5 runs (3 to 12 atoms): 7 to 235 s each on 4 vCPUs (AMD EPYC, Intel Xeon)."]}